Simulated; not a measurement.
{"formula": "Fr2PuO3", "space_group": "Cmc2_1", "property": "relaxed structure and formation energy", "method": {"name": "r²SCAN+rVV10", "program": "dft", "known_error": "On compounds of Pa to Cm in our tests, with or without rVV10, it missed over 50 measured formation enthalpies by 0.07 to 0.08 eV per atom and 147 volumes by 2.2% on average."}, "notes": ["DFT took every step of the relaxation. No distortion of lower symmetry was looked for, except any that an order of spins or orbitals brings, so the crystal may be unstable against one.", "The values with spin–orbit coupling rest on a further run, with no atom moved and the spins started along c. All the others leave it out. With Pa to Cm we haven't tested the coupling's effect on the formation energy against measurement, and it can differ much between functionals and between programs.", "The hull is built from a list of measured and predicted phases of these elements, in the same method. Most of those were relaxed by a learned potential and then loosely by DFT, which in a few left the potential's cell as it was.", "The density takes Pu's mass number as 244.", "A label such as O1 counts that element's sites, in the structure's order.", "Our list of phases has no other structure of this formula, so none was compared.", "Nearly all the compounds of Fr from which the hull is built are copies of like elements' compounds, so a missing competing phase is likelier than usual.", "A partly filled 5f shell has several states in r²SCAN, and a calculation can end in one that is up to 0.1 eV per atom above the lowest, with another gap and another ranking of the magnetic orders.", "The moments on plutonium are the spins alone, without the orbital moment, which opposes the spin and is usually as large or larger. The real moments on plutonium, and their order, may be quite different, or they may vanish.", "Francium and plutonium have no stable isotopes, so this crystal is radioactive.", "r²SCAN+rVV10 can choose the wrong magnetic order, or give one to a crystal that really has none."], "values": {"formation_energy_eV_per_atom": -2.425, "energy_above_hull_meV_per_atom": 0, "band_gap_eV": 1.36, "gap_is_direct": true, "least_direct_gap_eV": 1.36, "density_g_per_cm3": 8.41, "volume_Å3_per_atom": 24.29, "magnetic_order": "antiferromagnetic", "kind_of_order_is_decided_in_this_method": true, "net_moment_μB_per_formula_unit": 0.0, "formation_energy_with_spin_orbit_eV_per_atom": -2.465, "band_gap_with_spin_orbit_eV": 1.35, "dimensions_of_bonding": 3, "is_polar": true, "nearest_neighbours_Å": {"Pu–O": 2.03, "Fr–O": 3.03}, "neighbours": {"Fr": "6 O at 3.03 to 3.41 Å [2 more O at 4.15 to 4.23 Å]", "Pu": "5 O (1 at 2.03, 2 at 2.21 and 2 at 2.24 Å) [PuO₅ square pyramid]", "O1": "1 Pu at 2.03 Å and 4 Fr (2 at 3.03 and 2 at 3.41 Å)", "O2": "2 Pu at 2.21 and 2.24 Å (103° apart) and 4 Fr at 3.11 to 3.28 Å"}, "shortest_distances_of_other_pairs_Å": {"Pu–Pu": 3.49, "Fr–Fr": 3.86, "Fr–Pu": 3.91}, "lowest_mixture_of_other_formulas": [{"formula": "Fr2O", "space_group": "R-3m", "share_of_atoms": 0.5, "formation_energy_eV_per_atom": -1.147, "structure_is_by_analogy": true}, {"formula": "PuO2", "space_group": "Fm-3m", "share_of_atoms": 0.5, "formation_energy_eV_per_atom": -3.627, "structure_is_from": "the Materials Project"}], "energy_above_that_mixture_meV_per_atom": -38}, "structure": {"cell": {"a": 11.679, "b": 7.7, "c": 6.484}, "sites": [["Fr", "8b", 0.1653, 0.1423, 0], ["Pu", "4a", 0, 0.4168, 0.475], ["O", "4a", 0, 0.1556, 0.4339], ["O", "8b", 0.1183, 0.4889, 0.7327]], "relaxed_in": "r²SCAN+rVV10", "before_relaxation": {"source": "a guess, made by putting other elements into another crystal's structure, with its cell estimated from like compounds, by learned potentials and a fit to DFT's volumes", "space_group": "Cmc2_1", "cell": {"a": 11.76, "b": 7.784, "c": 6.624}, "sites": [["Fr", "8b", 0.164, 0.1397, 0], ["Pu", "4a", 0, 0.4208, 0.4592], ["O", "4a", 0, 0.159, 0.4056], ["O", "8b", 0.1204, 0.4865, 0.7191]]}}, "notes_on_the_results": {"notes": ["Through its 5 O, Pu shares edges with 2 Pu. That count leaves out Fr.", "The formation energy is relative to bcc Fr (a calculated form, as the solid has never been made), distorted δ-Pu (not its usual form, antiferromagnetic in r²SCAN+rVV10, unlike the real metal) and O₂ molecules.", "The relaxed crystal is itself among the listed phases, one built by analogy with a form of Cs₂CeO₃.", "A distortion to a lower symmetry strains the crystal by up to 0.4% and shifts atoms by up to 0.04 Å, which is averaged out in the structure that is given. Before that averaging, Pu has 5 O at 2.03 to 2.27 Å.", "The band gap is direct, at the zone-boundary point k = (0.5, 0.5, 0). The valence bands are as high at the zone-boundary point k = (1, 0, 0), to within 0.01 eV. r²SCAN puts the filled 5f levels of plutonium too high and the empty ones too low, so the real gap may be much wider than r²SCAN's, as it was by 1.5 to 2 eV in our tests of three dioxides. Here k is in the reciprocal axes of the conventional cell."]}, "run_times": {"relaxation_and_ground_state": ["r²SCAN+rVV10 single point, 2 runs (12 atoms, spin-polarised): 90 s (72 k-points, light settings) and 2.2 min (36 k-points) on 4 vCPUs (Intel Xeon).", "r²SCAN+rVV10 single point, 21 runs (spin-polarised): from 29 s (12 atoms, 72 k-points, light settings) to 26 min (24 atoms, 72 k-points) on 16 vCPUs (Intel Xeon), summing to 88 min.", "r²SCAN+rVV10 relaxation, 6 runs (spin-polarised): from 5.5 min (12 atoms, 72 k-points, 11 steps) to 41 min (24 atoms, 72 k-points, 10 steps) on 16 vCPUs (Intel Xeon), summing to 2.3 h.", "r²SCAN+rVV10 single point with band energies, 3 runs (12 atoms, spin-polarised): from 62 s (3×3×3 k-mesh, bands at 15 k-points) to 7.2 min (150 k-points, bands at 47 k-points) on 16 vCPUs, summing to 13 min.", "r²SCAN+rVV10+SOC single point with band energies (12 atoms, 3×3×3 k-mesh, bands at 15 k-points): 3.0 min on 16 vCPUs (Intel Xeon).", "Together these used 65 vCPU-hours."]}}